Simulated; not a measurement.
{"formula": "BiSb", "space_group": "Imm2", "property": "Bader charges", "method": {"name": "r²SCAN+rVV10, with Bader's analysis of the density", "program": "our DFT code", "known_error": "In our tests on over 100 crystals, our DFT code's and VASP's mean charges of an element differed by 0.01 e in the median, and by about 0.3 e at most, in perchlorates, where our DFT code's match a calculation with all the electrons."}, "notes": ["A Bader charge is not an oxidation state: in a salt it's usually smaller, and in an alloy it also counts how the atoms share the space.", "Our own script averages the atoms' charges, and gives any maximum of the density on a bond between two like atoms of a non-metal or metalloid to those atoms.", "Electrons between the atoms, as in an electride, count as an atom's unless the density has a maximum there.", "The values leave out spin–orbit coupling."], "caution": "The crystal's structure or ground state is in some doubt; see the notes after the results.", "structure": {"cell": {"a": 4.401, "b": 6.33, "c": 4.743}, "sites": [["Bi", "2a", 0, 0, 0], ["Sb", "2b", 0, 0.5, 0.0802]], "relaxed_in": "r²SCAN+rVV10", "starting_structure": "a calculated one from the Open Quantum Materials Database"}, "values": {"mean_charges_e": {"Bi": 0.25, "Sb": -0.25}, "mean_basin_volumes_Å3": {"Bi": 31.9, "Sb": 34.2}}, "ground_state": {"method": "r²SCAN+rVV10", "program": "our DFT code", "energy_above_hull_meV_per_atom": 9, "magnetic_order": "none"}, "notes_on_the_results": {"notes": ["The remaining notes are on the crystal's structure and ground state.", "The crystal lies 9 meV per atom above another structure of this formula, one from the Materials Project in space group R3m.", "The ground state's bands, in r²SCAN+rVV10, touch or overlap only slightly, and that functional can close a real gap."]}, "run_times": {"this_property": ["Our DFT code, r²SCAN+rVV10 single point with Bader charges (2 atoms, 15×15×15 k-mesh): 52 s on 4 vCPUs (Intel Xeon)."]}}